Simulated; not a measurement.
{"material": "amorphous HfO₂", "defect": "interstitial Zn", "method": "These results are calculated by density functional theory, in the hybrid HSE06 unless a key names another functional. The film is modelled by 6 periodic cells, with no surface, which were chosen from 12 for a low energy and a wide gap. First the learned potential PET-MAD-S 1.6 quenched them from the melt at about 70 K/ps, with springs to keep hot anions from pairing. r²SCAN then aged each by keeping whichever of over 100 local disturbances lowered it, and r²SCAN+rVV10 relaxed it to zero stress. Plain r²SCAN then relaxed its atoms once more. Each site is a random hollow of a cell. The film only relaxes about the defect, and isn't melted or annealed with it, so an impurity that was there during growth may be bonded otherwise. The search can move the defect by a bond or more, and to another place at each charge. Our plane-wave PAW DFT code relaxed each charge at fixed volume and spin, first in r²SCAN (500 eV) from distorted starts and from the neighbouring charges' structures, and then in HSE06 (450 eV) from the best of those, at Γ. Spin–orbit coupling and zero-point motion are left out. Charged cells have Kumagai and Oba's correction, and vertical levels that of Gake et al., both in our own code, with the film's dielectric constants from perturbation theory in r²SCAN, at Γ in one to three of its cells.", "known_error": "In our tests, mostly on vacancies, H and main-group guests in oxides and nitrides, a site's thermodynamic level in HSE06 moved by 0.05 eV in VASP at the same structures (root mean square), by 0.2 in a cell four times as large, and by 0.2 with 60% more starts, which moved a mean of six sites by 0.1. Most hardly moved, and a few by 1 eV or more. Those starts moved HSE06's vertical levels by 0.4 eV, and formation energies in both HSE06 and r²SCAN by 0.2, apart from two sites in Si₃N₄. Where we compared them, HSE06's gaps of such cells lay from about 1.5 eV under measured ones (SiO₂ and AlN) to about 1 over (Nb₂O₅), so whether a level near an edge is in a real film's gap isn't settled.", "check_against_measurements": "In HSE06, eleven vertical levels in amorphous oxides were 0.9 eV from measured absorption, photoemission and detrapping energies (root mean square), which misses our bar of 0.6, though an absorption also has the attraction that these leave out. The error in a change was 1.2 eV, against 2.1 for predicting none. HSE06's thermodynamic levels in two silicate glasses failed against redox potentials in melts: under 80% of pairs were in order, and changes were worse than predicting none. A melt compensates each charge and these cells don't, and the errors follow the defect's charge, by about 1 eV for each unit.", "definitions": "A level is the Fermi level at which two relaxed charges are equal in energy, whatever barrier lies between them. A vertical level keeps the atoms of its first charge, and has no attraction between electron and hole. Each method's edges are its own highest filled and lowest empty levels of the same cell with nothing added. They can be tail states, and they and the film's own traps can lie on the miscoordinated atoms that a fast quench leaves. U is the level at which a charge gains an electron less that at which it loses one. It is given only at sites where every carrier is on or beside the defect, and the spin on the Zn changes in both steps with no bond between anions made or broken, so its mean needn't be the difference of the mean levels. A carrier counts as spread if under about half of it lies in a sphere of 15 atoms' volume. So small a cell can't hold a shallow, hydrogen-like state. A state with no unpaired electron is spin-restricted. Each method has its own state of each charge, which is the lowest that it found, except that one with a spread carrier has to be 0.7 eV lower to count, and one with a carrier trapped elsewhere 0.5 eV. Charges that weren't tried can be lower, as the film itself can trap further carriers. A bond is any contact within 0.45 Å of the covalent radii's sum that no third atom bridges at over 80°. Formation energies have the Fermi level at the method's own valence edge, and exchange atoms with hcp Zn. They leave out what the glass itself gained, where undoing the defect shows a gain. If the Zn held all the change, its formal valence would be the charge. An atom's spin or share is that in its Voronoi cell.", "charges_tried": ["+2", "+1", "0"], "site": "2 of 6", "place_angstrom": [2.1, 8.09, 4.91], "the_host_cells_atoms_by_number_of_bonds_in_r2scan": {"Hf": {"6": 9, "7": 20, "8": 6, "9": 1}, "O": {"2": 1, "3": 37, "4": 32, "5": 2}}, "structure_before_relaxing_made_from_the_r2scan_host": {"lattice_angstrom": [[10.716, 0.198, -0.135], [0.195, 10.856, 0.181], [-0.131, 0.181, 10.721]], "positions_angstrom": {"Hf1": [1.67, 3.96, 5.41], "Hf2": [6.84, 9.04, 3.73], "Hf3": [1.4, 0.49, 5.13], "Hf4": [10.37, 1.7, 2.47], "Hf5": [6.75, 5.89, 2.44], "Hf6": [5.94, 1.47, 8.75], "Hf7": [9.3, 11.17, 10.78], "Hf8": [10.06, 5.91, 7.61], "Hf9": [9.34, 3.9, 4.69], "Hf10": [2.89, 4.46, 9.14], "Hf11": [5.9, 4.32, 7.35], "Hf12": [5.94, 4.17, 10.67], "Hf13": [2.96, 1.64, 7.52], "Hf14": [10.06, 9.2, 4.92], "Hf15": [5.26, 6.97, 9.06], "Hf16": [3.14, 9.58, 9.57], "Hf17": [7.66, 6.71, 5.67], "Hf18": [6.6, 9.41, 0.5], "Hf19": [2.44, 4.19, 1.81], "Hf20": [4.82, 9.37, 6.46], "Hf21": [9.97, 4.2, 0.06], "Hf22": [1.61, 8.99, 2.24], "Hf23": [10.19, 6.52, 2.88], "Hf24": [7.77, 9.19, 8.01], "Hf25": [6.88, 1.93, 2.2], "Hf26": [0.23, 10.12, 8.13], "Hf27": [4.4, 6.13, 4.87], "Hf28": [4.11, 7.13, 1.28], "Hf29": [2.0, 7.46, 6.84], "Hf30": [1.72, 1.21, 0.14], "Hf31": [8.98, 7.84, 10.76], "Hf32": [9.47, 2.66, 7.6], "Hf33": [4.57, 2.64, 4.63], "Hf34": [1.31, 6.86, 10.36], "Hf35": [4.22, 10.75, 2.73], "Hf36": [7.54, 0.67, 5.51], "O37": [5.91, 6.32, 6.53], "O38": [1.08, 9.46, 6.24], "O39": [8.3, 10.36, 4.19], "O40": [10.89, 7.74, 1.1], "O41": [1.42, 5.94, 8.25], "O42": [3.9, 3.96, 0.49], "O43": [8.36, 4.91, 6.44], "O44": [4.77, 8.72, 10.52], "O45": [1.63, 2.27, 1.87], "O46": [2.92, 12.92, 5.52], "O47": [9.86, 4.17, 8.78], "O48": [5.77, 6.01, 0.48], "O49": [3.08, 4.05, 3.8], "O50": [10.38, 2.18, 0.23], "O51": [2.34, 2.45, 9.4], "O52": [8.77, 2.79, 3.06], "O53": [10.02, 6.48, 9.68], "O54": [5.26, 10.09, 4.49], "O55": [4.22, 5.5, 7.98], "O56": [8.57, 6.46, 1.55], "O57": [6.48, 1.84, 4.32], "O58": [3.57, 8.38, 7.98], "O59": [6.67, 10.97, 7.29], "O60": [7.33, 10.84, 9.79], "O61": [0.13, 5.08, 4.43], "O62": [7.0, 8.8, 5.87], "O63": [0.42, 2.4, 4.34], "O64": [8.83, 2.14, 5.75], "O65": [1.35, 4.74, 10.56], "O66": [10.68, 10.97, 4.02], "O67": [6.36, 8.0, 1.96], "O68": [7.37, 2.75, 7.96], "O69": [8.59, 9.35, 1.06], "O70": [3.64, 8.67, 2.54], "O71": [2.53, 3.62, 7.25], "O72": [4.54, 1.8, 2.78], "O73": [8.55, 0.98, 1.52], "O74": [10.65, 4.05, 6.44], "O75": [2.51, 5.83, 5.66], "O76": [3.22, 0.0, 0.67], "O77": [6.55, 5.36, 8.98], "O78": [4.63, 5.95, 2.85], "O79": [8.79, 7.82, 4.11], "O80": [1.26, 8.44, 8.75], "O81": [4.18, 0.38, 8.78], "O82": [0.54, 10.55, 1.32], "O83": [3.32, 10.74, 6.54], "O84": [2.19, -0.24, 3.37], "O85": [8.21, 5.38, 3.88], "O86": [5.37, 4.34, 5.25], "O87": [2.31, 6.24, 1.68], "O88": [6.34, 3.89, 2.11], "O89": [6.27, 7.04, 4.18], "O90": [4.9, 2.24, 6.76], "O91": [5.87, 8.63, 8.04], "O92": [10.81, 4.87, 1.8], "O93": [6.27, 1.91, 0.17], "O94": [0.72, 1.14, 7.0], "O95": [8.09, 4.01, 0.23], "O96": [6.27, 10.57, 2.16], "O97": [10.72, 7.36, 6.23], "O98": [2.37, 8.43, 0.4], "O99": [3.75, 7.97, 5.53], "O100": [9.25, 10.14, 6.7], "O101": [8.51, 7.34, 7.49], "O102": [0.61, 8.02, 3.7], "O103": [9.55, 9.42, 9.36], "O104": [4.92, 3.32, 8.99], "O105": [7.22, 8.08, 9.89], "O106": [3.35, 6.57, 10.04], "O107": [1.63, 10.9, 9.43], "O108": [9.58, 1.03, 8.72], "Zn109": [2.1, 8.09, 4.91]}}, "gap_in_hse06_ev": 5.43, "gap_in_r2scan_ev": 4.33, "levels": [{"charges": "+2/+1", "above_valence_edge_in_hse06_ev": 4.17, "below_conduction_edge_in_hse06_ev": 1.26, "above_valence_edge_in_r2scan_ev": 3.28}, {"charges": "+1/0", "above_valence_edge_in_hse06_ev": 3.11, "below_conduction_edge_in_hse06_ev": 2.32, "above_valence_edge_in_r2scan_ev": 2.32}, {"charges": "+2/0", "above_valence_edge_in_hse06_ev": 3.64, "below_conduction_edge_in_hse06_ev": 1.79, "above_valence_edge_in_r2scan_ev": 2.8}], "vertical_levels": [{"from_charge": "+1", "to_charge": "+2", "above_valence_edge_in_hse06_ev": 1.9, "below_conduction_edge_in_hse06_ev": 3.53}, {"from_charge": "+1", "to_charge": "0", "above_valence_edge_in_hse06_ev": 4.29, "below_conduction_edge_in_hse06_ev": 1.15}, {"from_charge": "0", "to_charge": "+1", "above_valence_edge_in_hse06_ev": 1.9, "below_conduction_edge_in_hse06_ev": 3.54}], "u_by_charge_in_hse06_ev": {"+1": -1.06}, "states_in_hse06": [{"charge": "+2", "unpaired_electrons": 0, "lowest_of_the_charges_tried_at_fermi_levels": "below 3.64 eV", "formation_energy_in_r2scan_ev": -3.04, "correction_included_in_hse06_ev": 0.71, "bonds_of_the_added_Zn": "O at 1.85, O at 2.01, O at 2.01, O at 2.04 Å", "unpaired_electrons_tried_in_either_method": [0], "starts": {"HSE06": 1, "r²SCAN": 8}, "largest_force_ev_per_angstrom": 0.009, "relaxed_positions_of_atoms_that_moved_over_0.15_angstrom": {"Hf3": [1.31, 0.61, 5.13], "Hf7": [9.16, 11.23, 10.73], "Hf20": [4.87, 9.49, 6.54], "Hf22": [1.51, 9.1, 1.95], "Hf29": [2.05, 7.31, 7.03], "Hf30": [1.57, 1.24, 0.08], "O76": [2.93, -0.12, 0.77], "O82": [0.41, 10.59, 1.17], "O84": [2.22, -0.34, 3.5], "O102": [0.76, 8.14, 3.68], "Zn109": [2.61, 8.64, 4.38]}}, {"charge": "+1", "unpaired_electrons": 1, "carriers": "on or beside the defect", "formation_energy_in_r2scan_ev": 0.25, "correction_included_in_hse06_ev": 0.28, "bonds_of_the_added_Zn": "O at 1.86, O at 1.98, O at 2.00, Hf at 2.73 Å", "atoms_with_most_spin": [{"atom": "Zn109", "spin": 0.35}, {"atom": "Hf22", "spin": 0.2, "from_the_added_atom_angstrom": 2.7, "bonds": "O at 2.01, O at 2.05, O at 2.08, O at 2.10, O at 2.33, O at 2.40, Zn at 2.73 Å"}], "unpaired_electrons_tried_in_either_method": [1], "starts": {"HSE06": 1, "r²SCAN": 14}, "largest_force_ev_per_angstrom": 0.031, "relaxed_positions_of_atoms_that_moved_over_0.15_angstrom": {"Hf7": [9.22, 11.24, 10.66], "Hf20": [4.9, 9.55, 6.58], "Hf21": [9.79, 4.34, 0.15], "Hf22": [1.14, 9.08, 2.25], "Hf23": [10.14, 6.37, 2.95], "Hf32": [9.26, 2.77, 7.63], "Hf35": [4.31, 10.91, 2.51], "Hf36": [7.43, 0.6, 5.43], "O45": [1.72, 2.14, 1.9], "O47": [9.68, 4.27, 8.85], "O50": [10.42, 2.36, 0.25], "O51": [2.24, 2.48, 9.29], "O54": [5.45, 10.36, 4.66], "O56": [8.73, 6.06, 1.34], "O58": [3.52, 8.56, 7.95], "O66": [10.85, 10.76, 3.71], "O67": [7.02, 7.95, 1.93], "O69": [8.73, 9.44, 0.96], "O70": [4.69, 8.81, 2.56], "O76": [3.26, 0.1, 0.54], "O81": [4.12, 0.31, 8.64], "O82": [0.47, 10.67, 1.15], "O83": [3.32, 10.77, 6.38], "O84": [2.41, -0.49, 3.34], "O92": [10.9, 4.71, 1.89], "O93": [6.11, 1.88, 0.14], "O94": [0.83, 1.04, 6.91], "O95": [7.99, 3.68, 0.29], "O96": [6.38, 10.69, 2.15], "O98": [2.38, 8.52, 0.69], "O99": [3.92, 7.99, 5.56], "O102": [0.52, 7.89, 3.74], "O106": [3.31, 6.75, 10.07], "Zn109": [3.24, 8.53, 3.91]}}, {"charge": "0", "unpaired_electrons": 0, "carriers": "on or beside the defect", "lowest_of_the_charges_tried_at_fermi_levels": "above 3.64 eV", "formation_energy_in_r2scan_ev": 2.57, "bonds_of_the_added_Zn": "O at 1.90, O at 2.05, Hf at 2.62, Hf at 2.81 Å", "unpaired_electrons_tried_in_either_method": [0, 2], "starts": {"HSE06": 1, "r²SCAN": 30}, "largest_force_ev_per_angstrom": 0.037, "relaxed_positions_of_atoms_that_moved_over_0.15_angstrom": {"Hf11": [5.75, 4.31, 7.38], "Hf18": [6.6, 9.37, 0.66], "Hf20": [4.93, 9.5, 6.53], "Hf21": [9.81, 4.33, 0.17], "Hf22": [1.19, 9.03, 2.27], "Hf23": [10.14, 6.35, 2.97], "Hf25": [7.0, 2.03, 2.11], "Hf28": [3.99, 7.21, 1.37], "Hf31": [8.87, 7.83, 10.93], "Hf32": [9.22, 2.8, 7.66], "Hf35": [4.4, 10.9, 2.55], "Hf36": [7.43, 0.59, 5.44], "O45": [1.74, 2.15, 1.93], "O47": [9.67, 4.29, 8.87], "O50": [10.47, 2.36, 0.25], "O54": [5.53, 10.35, 4.62], "O56": [8.76, 5.96, 1.34], "O57": [6.58, 1.93, 4.24], "O58": [3.54, 8.55, 7.94], "O66": [10.93, 10.74, 3.73], "O67": [7.26, 7.9, 1.89], "O68": [7.22, 2.79, 8.01], "O69": [8.75, 9.48, 0.97], "O70": [5.01, 8.88, 2.33], "O72": [4.59, 1.92, 2.72], "O82": [0.51, 10.68, 1.19], "O83": [3.4, 10.79, 6.39], "O84": [2.54, -0.46, 3.41], "O92": [10.92, 4.69, 1.92], "O93": [6.12, 1.9, 0.13], "O94": [0.91, 1.01, 6.93], "O95": [8.0, 3.63, 0.27], "O96": [6.5, 10.78, 2.16], "O98": [2.35, 8.51, 0.63], "O99": [3.93, 8.01, 5.52], "O102": [0.49, 7.86, 3.75], "O106": [3.29, 6.73, 10.08], "Zn109": [3.23, 8.42, 3.8]}}]}